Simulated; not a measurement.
{"formula": "Ti3Fe4Si4", "space_group": "Immm", "property": "orbital make-up of the electronic states", "method": {"name": "r²SCAN, with Löwdin's projections of the states", "program": "our DFT code", "known_error": "In our tests on 61 crystals, our DFT code and VASP agreed within 0.05 eV on a centre and 1 point on a share nine times in ten, but another choice of orbitals often changes a share by 10 to 60% of itself, and typically moves a centre by 0.1 eV, or by 0.3 for an early metal's d and 0.7 for a metal's p."}, "notes": ["Our DFT code projects the states on free atoms' orbitals, made orthogonal by Löwdin's method, and our own script averages over energy, so counts and shares are approximate.", "A shell's centre is the mean energy of the middle 80% of its filled states, over all its element's atoms, and its marks are the means around their 10% and 90% points. Its count includes its share of the bonds, so a formally empty shell has one too.", "Energies are from the Fermi level, and states are counted down to −12 eV, or −17 for Ti 3d and Si 3p. A shell may have gaps between its marks, so its centre is a mean and needn't be a level. Weight in a distant band can pull a mark far out, and the centre too.", "Densities of states are of both spins, and are converged to about 5%, except beside narrow peaks and in dips. Those at the Fermi level are averaged over about 0.1 eV, so beside a steep edge they take in its tail.", "The rest of the states lies in shells that aren't named, such as most elements' outer s, or in no orbital, as between the atoms. Most metals' empty p shells aren't projected on, so their neighbours' counts and shares take in part of that weight.", "The remaining notes are on the crystal's structure and ground state.", "r²SCAN puts the magnetic metals Cr, Fe and Co too low in energy beside many of their compounds, so one that has been made can seem unstable, most of all where that element is among its competing phases.", "r²SCAN can give a metal moments that are too large, or that the real one lacks, and can choose the wrong order."], "caution": "The crystal's structure or ground state is in some doubt; see the notes after the results.", "values": {"filled_shells": {"Ti 3d": {"electrons_per_atom": 3.0, "centre_eV": -2.03, "lower_mark_eV": -5.6, "upper_mark_eV": -0.4}, "Fe 3d": {"electrons_per_atom": 6.9, "centre_eV": -2.54, "lower_mark_eV": -4.5, "upper_mark_eV": -0.7}, "Si 3p": {"electrons_per_atom": 3.2, "centre_eV": -3.71, "lower_mark_eV": -6.3, "upper_mark_eV": -1.3}}, "states_at_the_fermi_level_per_eV_per_atom": 0.52, "mean_states_per_eV_per_atom_in_ranges_from_the_fermi_level": {"−1.5 to 0 eV": 0.76, "−0.3 to 0 eV": 0.57, "0 to 0.3 eV": 0.48, "0 to 1.5 eV": 0.8}, "shares_at_the_fermi_level_percent": {"Fe 3d": 44, "Ti 3d": 41, "Si 3p": 9, "the rest": 5}, "states_at_the_fermi_level_per_eV_per_atom_of_its_element": {"Ti 3d": 0.79, "Fe 3d": 0.63, "Si 3p": 0.13}}, "structure": {"cell": {"a": 3.475, "b": 6.714, "c": 12.56}, "sites": [["Ti", "2a", 0, 0, 0], ["Ti", "4j", 0.5, 0, 0.3794], ["Fe", "8l", 0, 0.296, 0.326], ["Si", "4h", 0, 0.1882, 0.5], ["Si", "4i", 0, 0, 0.2213]], "relaxed_in": "r²SCAN", "starting_structure": "a guess, made by putting other elements into a known structure and scaling its cell"}, "ground_state": {"method": "r²SCAN", "program": "our DFT code", "energy_above_hull_meV_per_atom": 77, "magnetic_order": "antiferromagnetic"}, "notes_on_the_results": {"notes": ["Within 1.5 eV of the Fermi level the density of states, per eV and atom and averaged over about 0.1 eV, is highest (1.24) at +1.20 eV. Within 1.5 eV of the Fermi level it is lowest (0.43) at +0.40 eV.", "The remaining notes are on the crystal's structure and ground state.", "Against the structure on which the magnetic orders were first compared, the lowest one's relaxation strains the crystal by up to 3.1%."]}, "run_times": {"this_property": ["Our DFT code, r²SCAN single point with density of states (11 atoms, 11×11×11 k-mesh, 20×20×20 k-mesh for the density of states, spin-polarised): 4.2 min on 16 vCPUs (AMD EPYC)."]}}